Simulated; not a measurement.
{"formula": "BaIn2ZrF8", "space_group": "P2/m", "property": "Bader charges", "method": {"name": "r²SCAN, with Bader's analysis of the density", "program": "our DFT code", "known_error": "In our tests on over 100 crystals, our DFT code's and VASP's mean charges of an element differed by 0.01 e in the median, and by about 0.3 e at most, in perchlorates, where our DFT code's match a calculation with all the electrons."}, "notes": ["Sites are numbered by element in the order of the structure's list, and are given only where an element's atoms differ by 0.05 e or more.", "A Bader charge is not an oxidation state: in a salt it's usually smaller, and in an alloy it also counts how the atoms share the space.", "Our own script averages the atoms' charges, and gives any maximum of the density on a bond between two like atoms of a non-metal or metalloid to those atoms.", "The remaining notes are on the crystal's structure and ground state.", "The gap of a halide in r²SCAN is typically 25 to 35% too narrow, by our tests."], "structure": {"cell": {"a": 4.401, "b": 7.918, "c": 6.483, "beta": 93.52}, "sites": [["Ba", "1a", 0, 0, 0], ["In", "2l", 0.5, 0.2493, 0.5], ["Zr", "1b", 0, 0.5, 0], ["F", "2m", 0.4981, 0, 0.2471], ["F", "2n", 0.389, 0.5, 0.1775], ["F", "4o", 0.101, 0.3014, 0.8141]], "relaxed_in": "r²SCAN", "starting_structure": "a calculated one from the Alexandria database"}, "values": {"mean_charges_e": {"Ba": 1.74, "In": 0.94, "Zr": 2.88, "F": -0.81}, "charges_of_unlike_sites_e": {"F1": -0.86, "F2": -0.78, "F3": -0.8}, "mean_basin_volumes_Å3": {"Ba": 25.2, "In": 29.8, "Zr": 9.9, "F": 16.0}}, "ground_state": {"method": "r²SCAN", "program": "our DFT code", "energy_above_hull_meV_per_atom": 141, "magnetic_order": "none"}, "run_times": {"this_property": ["Our DFT code, r²SCAN single point with Bader charges (12 atoms, 192 k-points): 22 s on 4 vCPUs (AMD EPYC)."]}}